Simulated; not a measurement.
{"formula": "Co5Ir3", "space_group": "C2/c", "property": "magnetic moments under pressure", "method": {"name": "r²SCAN, from cells of slightly less and more volume with the shape and atoms relaxed, at 0 K", "program": "dft", "known_error": "In our tests of r²SCAN on three strongly magnetic metals, the net moment's fall with pressure was within 12% of the measured one in two of them, but three times too small in YFe₂, and in 29 crystals whose d ln m/d ln V was 1 or more, another meta-GGA found no magnetic order in half, and typically differed by a factor of two in the rest."}, "notes": ["The values leave out spin–orbit coupling.", "The remaining notes are on the crystal's structure and ground state.", "r²SCAN puts the magnetic metals Cr, Fe and Co too low in energy beside many of their compounds, so one that has been made can seem unstable, most of all where that element is among its competing phases.", "r²SCAN can give a metal moments that are too large, or that the real one lacks, and can choose the wrong order."], "structure": {"cell": {"a": 9.819, "b": 9.059, "c": 4.908, "beta": 116.07}, "sites": [["Co", "4e", 0, 0.0421, 0.25], ["Co", "8f", 0.1269, 0.29, 0.4979], ["Co", "8f", 0.2471, 0.0426, 0.7382], ["Ir", "4e", 0, 0.5409, 0.25], ["Ir", "8f", 0.1256, 0.2034, 0.0057]], "relaxed_in": "r²SCAN", "starting_structure": "a calculated one from the Alexandria database"}, "values": {"log_moment_slope_with_log_volume": 1.09, "hydrostatic_bulk_modulus_GPa": 258}, "ground_state": {"method": "r²SCAN", "program": "dft", "energy_above_hull_meV_per_atom": 34, "magnetic_order": "ferromagnetic"}, "notes_on_the_results": {"notes": ["With 2% less and more volume (steps of 0.02 in ln V), and the shape and atoms relaxed, in the same magnetic order, the pressure changes by +5.40 and −4.91 GPa, which is a bulk modulus of 258 GPa. Each 1% of volume changes a by 0.35%, b by 0.34% and c by 0.30%, and the angles too.", "The integral of the spin density's size, which is 1.55 μB per atom, changes by −2.20% when squeezed and by +2.15% when stretched, so d ln m/d ln V is 1.09. The net moment changes by −0.229 and +0.223 μB per formula unit."]}, "run_times": {"this_property": ["r²SCAN relaxation in a fixed cell, 7 runs (16 atoms, 486 k-points, spin-polarised): from 34 s (2 steps) to 2.9 min (4 steps) on 16 vCPUs, summing to 12 min."]}}